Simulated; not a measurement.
{"formula": "BaPd5", "space_group": "P6/mmm", "property": "thermal expansion", "method": {"name": "the quasi-harmonic approximation to first order (Grüneisen's relation), by finite displacements in r²SCAN", "program": "The DFT code for the forces and stresses, with our own scripts for the phonons and their sums", "known_error": "In our test of r²SCAN on 24 metals, mostly elements, the mean coefficient near 300 K was typically 10% from the measured one, and nine in ten were within 27%, while along an axis r²SCAN and PBEsol differed by up to 7 × 10⁻⁶/K in seven metals, and by 17 in a layered one."}, "notes": ["The phonons are frozen waves at 6 special wavevectors, in supercells of up to 24 atoms, with the crystal pulled and pushed by up to 0.8%.", "The modes and the stiffness are kept as at 0 K, so above 300 K a real crystal's coefficient usually rises further than these do.", "The full quasi-harmonic approximation, which lets the crystal soften as it swells, is no surer than the first order. Here the full approximation takes each frequency as a straight line in the strain. In our test on seven cubic crystals, a fifth to a third of its rise over the first-order value came from that simplification.", "In our test, a finer set of wavevectors typically moved the Grüneisen parameter of a group of modes by under 0.1, but by up to 0.4, and its mean frequency by up to 6%.", "The listed modes are at the volume of 0 K, and their Grüneisen parameters are for pressure from all sides. A single mode's is less sure than a group's, above all at a low frequency.", "In a metal the axes are much less sure than their mean.", "Left out are defects, melting and other changes of phase, and any anharmonicity beyond the modes' shift with strain.", "A mean coefficient is over the directions, and at one temperature unless a range is named. The bulk moduli are Reuss's bound. Those at 0 and 300 K are the static lattice's at those temperatures' volumes, so they have only the softening that comes from swelling. The modes are grouped by frequency, and their Grüneisen parameters are weighted by heat capacity. Those, the thermal pressures and any compliances are at the volume of 0 K with zero-point motion, and the mean coefficient is the thermal pressure over three times the modulus there.", "Wavevectors q are in the reciprocal axes of the conventional cell."], "values": {"mean_linear_expansion_at_300_K_1e-6_per_K": 12.6, "expansion_by_axis_at_300_K_1e-6_per_K": {"a": 13.0, "b": 13.0, "c": 11.8}, "thermal_pressure_by_axis_at_300_K_MPa_per_K": {"a": 3.9, "b": 3.9, "c": 4.6}, "compliances_at_0_K_per_TPa": {"S11 + S12": 7.1, "S13": -3.27, "S33": 8.18}, "mean_linear_expansion_by_temperature_1e-6_per_K": {"100 K": 9.8, "200 K": 12.1, "300 K": 12.6, "400 K": 12.8, "500 K": 13.0, "700 K": 13.1, "1000 K": 13.3, "1300 K": 13.5}, "mean_linear_expansion_from_300_to_1000_K_1e-6_per_K": 13.1, "fully_quasi_harmonic_expansion_at_300_K_1e-6_per_K": 13.7, "electrons_part_of_expansion_1e-6_per_K": 0.1, "mean_gruneisen_parameter_at_300_K": 1.91, "mean_frequency_by_third_of_the_modes_cm-1": {"lowest": 64, "middle": 110, "highest": 178}, "gruneisen_parameter_by_third_of_the_modes": {"lowest": 1.5, "middle": 2.0, "highest": 2.3}, "part_of_mean_expansion_by_third_of_the_modes_1e-6_per_K": {"lowest": 3.3, "middle": 4.4, "highest": 4.8}, "thermal_pressure_at_300_K_MPa_per_K": 4.1, "zero_point_swelling_percent_of_volume": 0.35, "volume_at_300_K_Å3_per_atom": 19.57, "density_at_300_K_g_per_cm3": 9.47, "static_bulk_modulus_GPa": 109, "bulk_modulus_at_0_K_GPa": 107, "bulk_modulus_at_300_K_GPa": 103, "heat_capacity_at_constant_pressure_at_300_K_J_per_K_mol_atoms": 25.3, "specific_heat_at_300_K_J_per_g_K": 0.227, "electrons_part_of_heat_capacity_J_per_K_mol_atoms": 0.6, "calculated_wavevectors": [{"at": "q = (1/4, 0, 0)", "percent_of_zone": 12.5, "modes_as_cm-1_and_gruneisen_parameter": [[31, 1.8], [38, 1.7], [60, 1.7], [63, 2.5], [75, 0.4], [85, 2.2], [87, 1.8], [99, 1.8], [100, 1.9], [117, 2.2], [120, 2.3], [129, 1.8], [149, 1.8], [163, 2.4], [168, 2.5], [183, 2.07], [206, 2.84], [215, 2.12]]}, {"at": "q = (1/4, 1/4, 0)", "percent_of_zone": 12.5, "modes_as_cm-1_and_gruneisen_parameter": [[49, 2.2], [50, 1.7], [67, 1.7], [74, 2.0], [75, 1.7], [88, 1.2], [95, 1.6], [96, 2.2], [101, 2.3], [107, 1.7], [120, 2.3], [124, 2.2], [149, 1.8], [154, 2.2], [176, 2.59], [194, 2.77], [195, 2.09], [209, 2.1]]}, {"at": "q = (1/4, 0, 1/4)", "percent_of_zone": 25.0, "modes_as_cm-1_and_gruneisen_parameter": [[45, 1.9], [47, 1.8], [64, 1.7], [67, 1.2], [69, 1.6], [79, 0.5], [95, 2.1], [97, 1.7], [106, 2.1], [110, 1.8], [113, 2.0], [139, 2.2], [156, 2.5], [161, 2.6], [161, 2.1], [166, 2.2], [205, 2.11], [223, 2.5]]}, {"at": "q = (1/4, 1/4, 1/4)", "percent_of_zone": 25.0, "modes_as_cm-1_and_gruneisen_parameter": [[46, 2.1], [56, 1.4], [61, 1.7], [69, 1.8], [78, 1.6], [83, 0.9], [94, 1.6], [96, 2.0], [103, 2.0], [107, 2.4], [126, 2.0], [136, 2.2], [147, 2.3], [160, 2.0], [165, 2.6], [169, 2.4], [207, 2.15], [215, 2.37]]}, {"at": "q = (1/4, 0, 1/2)", "percent_of_zone": 12.5, "modes_as_cm-1_and_gruneisen_parameter": [[32, 1.3], [43, 1.6], [70, 0.8], [73, 0.3], [84, 1.6], [85, 1.3], [86, 1.6], [92, 2.0], [111, 1.9], [118, 1.7], [132, 2.6], [146, 2.6], [150, 2.7], [150, 2.2], [168, 2.1], [170, 2.12], [185, 2.21], [233, 2.42]]}, {"at": "q = (1/4, 1/4, 1/2)", "percent_of_zone": 12.5, "modes_as_cm-1_and_gruneisen_parameter": [[40, 1.6], [46, 1.6], [67, 0.6], [80, 0.7], [82, 1.5], [84, 1.7], [97, 1.7], [99, 2.0], [105, 2.5], [110, 1.6], [132, 2.6], [138, 2.6], [140, 2.5], [159, 2.2], [167, 2.2], [169, 2.2], [201, 2.25], [222, 2.36]]}]}, "measured": ["Measured: density 9.66 g/cm³ (CaCu5 type, X-ray density, X-ray powder diffraction)."], "structure": {"cell": {"a": 5.547, "c": 4.354}, "sites": [["Ba", "1a", 0, 0, 0], ["Pd", "2c", "1/3", "2/3", 0], ["Pd", "3g", 0.5, 0, 0.5]], "relaxed_in": "r²SCAN", "starting_structure": "a calculated one from the Materials Project"}, "ground_state": {"method": "r²SCAN", "program": "dft", "energy_above_hull_meV_per_atom": 0, "magnetic_order": "none"}, "notes_on_the_results": {"notes": ["The wavevectors were chosen by the learned potentials PET-OMAD and PET-MAD, which give 12.3 and 12.0 × 10⁻⁶/K for the mean coefficient at 300 K, on structures that the potentials relaxed and DFT didn't. To judge by them, this set may miss the mean coefficient by 0.1 × 10⁻⁶/K, and an axis by 0.9.", "No mode at these wavevectors has a negative Grüneisen parameter.", "In DFT the crystal has no imaginary mode at the wavevectors that were calculated for these numbers, near the volume that zero-point motion gives it. The electrons are smeared by 0.25 eV, which can hide an instability that comes from states near the Fermi level. The crystal is stable throughout the zone in the learned potentials PET-OMAD and PET-MAD, on structures that the potentials relaxed and DFT didn't. But in the learned potential PET-OMat, which relaxes the structure in place of DFT, the crystal has an imaginary mode of 11i cm⁻¹ at rest or under a slight strain. None of the distortions that DFT tried, which a separate search in learned potentials chose and which were frozen in with nothing relaxed, lowers its energy by as much as 0.3 meV per atom. If it has a very soft mode after all, so few wavevectors miss what that adds.", "A separate calculation of its harmonic spectrum, by frozen waves, found no imaginary mode at its own wavevectors."]}, "run_times": {"this_property": ["The learned potential PET-OMAD, relaxation, and quasi-harmonic phonons in supercells (6-atom unit cell): 49 s on 4 vCPUs (AMD EPYC).", "The learned potential PET-MAD, relaxation, and quasi-harmonic phonons in supercells (6-atom unit cell): 66 s on 4 vCPUs (AMD EPYC).", "The learned potential PET-OMat, relaxation, and quasi-harmonic phonons in supercells (6-atom unit cell): 46 s on 4 vCPUs (AMD EPYC).", "The learned potential PET-MAD, search for soft phonons and shears in small supercells, with nothing relaxed (6-atom unit cell, 17 irreducible q-points): 44 s on 4 vCPUs (AMD EPYC).", "The learned potential PET-OMat, search for soft phonons and shears in small supercells, with nothing relaxed (6-atom unit cell, 17 irreducible q-points): 35 s on 4 vCPUs (AMD EPYC).", "r²SCAN single point, 101 runs: from 9 s (12 atoms, 384 k-points) to 52 s (24 atoms, 64 k-points) on 16 vCPUs, summing to 56 min.", "r²SCAN single point, 11 runs (6 atoms, 972 k-points): 14 to 22 s each on 4 vCPUs (AMD EPYC), summing to 3.0 min.", "Together these used 15 vCPU-hours."]}}